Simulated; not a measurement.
{"formula": "MoS2", "space_group": "P6_3/mmc", "property": "point defect", "of": {"defect": "interstitial H"}, "method": {"name": "HSE06 supercell at one k-point, with the atoms relaxed from where r²SCAN+rVV10 left them after a search in PBEsol, and corrected for its size, with r²SCAN+rVV10's changes of energy in a larger supercell of 114 atoms", "program": "VASP 6.6.1, with our DFT code for the band gap and the permittivities, and pydefect 0.10.1 for the correction", "known_error": "This sort of defect wasn't checked systematically, but donors' levels deeper than 0.1 eV were 0.3 eV from measured ones on average, and anion vacancies' 0.5 eV; those tests had no larger supercell and no relaxation in the hybrid."}, "notes": ["Charges from +1 to −1 were calculated, in a supercell of 54 atoms whose images lie 9.5 Å apart. There, at one mean-value k-point, away from Γ, VASP relaxed 15 defect structures with PBEsol, and then, with r²SCAN+rVV10, the best at each charge that the defect held. A relaxation stops, often at its first step in the second functional, once it is predicted to gain under 4 meV more in the first or 8 meV in the second, and that gain is counted. One that runs out of steps may have up to 50 meV left. The size correction (after Kumagai and Oba) uses a static permittivity of 5.6 to 14.8 by axis.", "Only the nearest neighbours are listed, so longer bonds may be left out."], "caution": "Some of these results are doubtful; see the notes after them.", "values": {"host_band_gap_eV": 1.35, "stable_charges": [1, 0, -1], "transition_levels": [{"charges": "+1/0", "above_valence_band_eV": 0.95, "below_conduction_band_eV": 0.4}, {"charges": "0/-1", "above_valence_band_eV": 1.32, "below_conduction_band_eV": 0.03}], "capture_of_a_carrier": {"charge_before": 0, "captures": "hole", "zero_phonon_line_eV": 0.95, "relaxation_energy_eV": 0.54, "mean_phonon_energy_meV": 44, "huang_rhys_factor": 12.4, "classical_barrier_to_nonradiative_capture_eV": 0.08, "emission_peak_if_radiative_eV": null, "emission_width_at_300_K_eV": null}}, "structure": {"cell": {"a": 3.176, "c": 12.514}, "sites": [["Mo", "2b", 0, 0, 0.25], ["S", "4f", "1/3", "2/3", 0.1258]], "relaxed_in": "r²SCAN+rVV10", "starting_structure": "a calculated one from the Materials Project"}, "ground_state": {"method": "r²SCAN+rVV10", "program": "our DFT code", "energy_above_hull_meV_per_atom": 5, "magnetic_order": "none"}, "notes_on_the_results": {"notes": ["The perfect crystal gains by a distortion that a defect or a carrier set off in another calculation, so it is probably unstable at 0 K, and these numbers are for the undistorted form.", "VASP then relaxed the perfect cell and four of the defect's structures in HSE06, on the same lattice but without dispersion forces. The perfect cell's atoms moved by up to 0.02 Å, which gained 0.19 eV, and the defect's structures were given the same moves beforehand. The valence-band top is the perfect cell's highest level, moved by r²SCAN's step from its k-point to the true top. The gap of 1.35 eV is HSE06's by our DFT code on r²SCAN's structure, less the 0.09 eV by which relaxing narrowed it at the cell's k-point.", "With r²SCAN+rVV10, VASP also relaxed the states that are stable or nearly so in a larger supercell, of 114 atoms whose images lie 13.8 Å apart, and corrected them likewise. That changed their energies by +0.04 eV at +1, +0.02 eV at 0 and +0.04 eV at −1. HSE06 wasn't run in that cell, and its energies at those charges are given the same changes.", "As the Fermi level rises through the gap, the defect's charge goes from +1 to 0, then −1. (+1/0) lies 0.95 eV above the valence-band top and 0.40 eV below the conduction-band bottom. (0/−1) lies 1.32 eV above the valence-band top and 0.03 eV below the conduction-band bottom.", "Counting from the valence-band top, the study from r²SCAN+rVV10's energies, in HSE06's gap of 1.44 eV on r²SCAN's structure, has (+1/0) at 0.94 eV; (0/−1) unsettled at 1.24 eV. That study's energy at a charge of 0 isn't plain r²SCAN's, whose self-interaction tends to spread a carrier. The trapped electron's energy is taken from its orbital, as calculated in the same structure without that carrier. Not all of that study's levels are settled.", "At a charge of +1, it has 1 S at 1.35 Å. At a charge of 0, with one unpaired electron and 71% of the atoms' spin on one Mo, it has 1 S at 1.37 Å. At a charge of −1, it has 1 S at 1.40 Å.", "The defect's own relaxation in HSE06 gained 0.01 eV at +1, 0.03 eV at 0 and 0.03 eV at −1. With self-interaction taken out, the study in r²SCAN traps an electron 0.50 eV from the conduction-band bottom, at a charge of 0. Methods can differ by half an eV or more on such a carrier, even on one structure.", "From H₂ gas at 1000 K and 1 bar, whatever else that would form, H⁺ costs 1.36 eV with the Fermi level at the valence-band top.", "At a charge of 0 the defect can capture a hole from the valence-band top, which frees 0.95 eV. The atoms then move, by 3.9 amu^½ Å in mass-weighted distance, and give 0.54 eV to phonons, so the emission peaks at 0.41 eV. By the forces that set off that motion, the phonons' mean energy is 44 meV, and so the Huang–Rhys factor is 12. That makes the band 0.36 eV wide at half its height in the cold, and 0.44 eV at 300 K. The two states' parabolas cross 0.08 eV up, which is the classical barrier to capture without light. Any error in HSE06's gap passes into these energies. Stiff modes rule the phonons' mean energy, so the Huang–Rhys factor is a lower bound. By these energies so much of what the capture frees goes to phonons that it would hardly give light, so its peak and width are only for information. In our one test, HSE06 put the emission of C in GaN 0.6 eV too low.", "The level (0/−1) lies so near the conduction-band bottom that the charge −1 may not be stable.", "The remaining notes are on the crystal's structure and ground state.", "The crystal lies 5 meV per atom above another structure of this formula, a measured one (COD 1531960) in space group P6_3/mmc too but with its atoms arranged differently.", "At its size, the gap in r²SCAN+rVV10 is typically 20 to 40% too narrow, by our tests, and can be under half the real one."]}, "run_times": {"this_property": ["Our DFT code, r²SCAN single point, 2 runs (6 atoms): 3 s (98 k-points) and 3 s (432 k-points) on 4 vCPUs.", "Our DFT code, r²SCAN single point with band energies, 4 runs (6 atoms): from 3 s (98 k-points, bands at 6 k-points) to 6 s (243 k-points, bands at 4 k-points) on 4 vCPUs, summing to 18 s.", "Our DFT code, HSE06 single point with band energies (6 atoms, 243 k-points, bands at 3 k-points): 27 s on 16 vCPUs (AMD EPYC).", "Our DFT code, r²SCAN DFPT Γ-point phonons, permittivity and Born charges with their ground state (6 atoms, 243 k-points, 243-point k-mesh for the density and further k-points of its own for the field's response): 13 s on 16 vCPUs (AMD EPYC).", "pydefect, finite-size charge corrections, 27 runs: 2 to 4 s each on 4 vCPUs, summing to 74 s.", "Its runs, timed or not, include those on the perfect crystal, and the semilocal search for the defect's structures."]}}